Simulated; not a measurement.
{"formula": "V5Si3", "space_group": "P6_3/mcm", "property": "dilute substitutional solute", "of": {"solute": "Cu"}, "method": {"name": "r²SCAN supercell, relaxed in a fixed cell and corrected for its strain", "program": "dft", "known_error": "In pure non-magnetic metals, plain r²SCAN missed 22 measured heats of solution by 0.13 eV on average and up to 0.5, 32 changes of volume by 0.6 Å³ and up to 3.8, with transition metals' the worst, and 18 bindings with a vacancy by 0.07 eV and up to 0.2, and all three heats at saturation were 0.3 to 0.7 eV too high; no compound was checked; no magnet was checked in this functional."}, "notes": ["One atom of Cu took the place of one of V or Si in a ferrimagnetic supercell of 96 atoms that repeats every 9.6 Å, and the atoms were relaxed in the fixed cell. Each of three unlike sites was calculated.", "An element's sites are numbered in the order in which the structure lists them.", "The remaining notes are on the crystal's structure and ground state.", "A real form can lie above another if it is made at high pressure or temperature. DFT can also misrank two forms, as r²SCAN puts rutile above anatase, and hcp Co above bcc.", "r²SCAN can give a metal moments that are too large, or that the real one lacks, and can choose the wrong order."], "caution": "The crystal's structure or ground state is in some doubt; see the notes after the results.", "structure": {"cell": {"a": 7.106, "c": 4.802}, "sites": [["V", "4d", "1/3", "2/3", 0], ["V", "6g", 0.2463, 0, 0.25], ["Si", "6g", 0.6047, 0, 0.25]], "relaxed_in": "r²SCAN", "starting_structure": "a calculated one from the Materials Project"}, "values": {"replaces": "V", "site": ["V", "6g", 0.2463, 0, 0.25], "heat_of_solution_from_its_element_eV": 0.95, "chemical_potential_of_the_replaced_atom_for_that_heat_from_its_element_eV": -0.6, "heat_of_solution_at_saturation_eV": 0.95, "change_of_volume_Å3_per_solute_atom": -1.6}, "ground_state": {"method": "r²SCAN", "program": "dft", "energy_above_hull_meV_per_atom": 45, "magnetic_order": "ferrimagnetic", "kind_of_order_is_decided_in_this_method": false}, "notes_on_the_results": {"notes": ["Its heat of solution on V2 is 0.95 eV, counted from fcc Cu (space group Fm-3m). That is for the growth of the host that favours the solute most, with a chemical potential, counted from the element at 0 K, of −0.60 eV for V, in equilibrium with solid V₆Si₅ from the Materials Project. The heat would be 1.10 eV on V1 and 1.18 eV on Si, in the growth that favours each. So those differences needn't be site preferences. The Cu prefers the site of V2 to that of Si by 0.61 eV where the host is grown poorest in V, and the site of V2 to that of Si by under 0.01 eV where it is poorest in Si. None of the compounds of Cu that were calculated would form first in that growth, so the heat at saturation is the same. The higher the heat at saturation, the less dissolves.", "With the Cu on V2, relaxing moves the nearest atoms: 5 Si by under 0.01 Å on average. The Cu ends 0.07 Å off the site, and as nearest neighbours has 5 Si at 2.42 to 2.68 Å. By the cell's stress and the host's bulk modulus, each atom of Cu would shrink the crystal by 1.6 Å³, or 12% of a mean atom's volume. The Cu has next to no moment. It changes the crystal's net moment by −2.35 μB.", "On V1 the Cu would change the volume by −0.9 Å³, and has 2 V at 2.44 Å and 6 Si at 2.47 Å. On Si it would change the volume by −0.1 Å³, and has 9 V at 2.49 to 2.66 Å and 2 Si at 2.73 Å.", "No site between the atoms was calculated. Each cell was relaxed again after the Cu had been pushed 0.3 Å off its place, so that no symmetry could hold it. That gained no more than 0.02 eV. A lower form may still have been missed. Zero-point motion and the entropy of vibrations are left out.", "The remaining notes are on the crystal's structure and ground state.", "The crystal lies 45 meV per atom above another structure of this formula, a measured one (COD 1539602) in space group I4/mcm.", "The magnetic order is undecided, since the lowest states are too close to rank with confidence."]}, "run_times": {"this_property": ["Choice of a supercell: 2 s on 16 vCPUs (AMD EPYC).", "r²SCAN single point (16 atoms, 900 k-points, spin-polarised): 22 s on 16 vCPUs (AMD EPYC).", "r²SCAN single point, 11 runs (spin-polarised): from 17 s (16 atoms, 900 k-points) to 13 min (96 atoms, 150 k-points) on 16 vCPUs, summing to 50 min.", "r²SCAN relaxation in a fixed cell, 9 runs (96 atoms, 3×3×3 k-mesh, spin-polarised): from 2.3 min (4 steps) to 10 min (5 steps) on 16 vCPUs (AMD EPYC), summing to 48 min.", "Together these used 26 vCPU-hours.", "Its runs, timed or not, include those on the perfect crystal, but not any shared ones behind its elements' energies and its competing phases."]}}